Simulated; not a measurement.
{"formula": "Ag2PdO2", "space_group": "C2/m", "property": "orbital make-up of the electronic states", "method": {"name": "r²SCAN, with Löwdin's projections of the states", "program": "our DFT code", "known_error": "In our tests on 61 crystals, our DFT code and VASP agreed within 0.05 eV on a centre and 1 point on a share nine times in ten, but another choice of orbitals often changes a share by 10 to 60% of itself, and typically moves a centre by 0.1 eV, or by 0.3 for an early metal's d and 0.7 for a metal's p."}, "notes": ["Our DFT code projects the states on free atoms' orbitals, made orthogonal by Löwdin's method, and our own script averages over energy, so counts and shares are approximate.", "A shell's centre is the mean energy of the middle 80% of its filled states, over all its element's atoms, and its marks are the means around their 10% and 90% points. Its count includes its share of the bonds, so a formally empty shell has one too.", "What a shell has below the lowest energy that is counted, as in the 2s bands of N, O and F, is left out, so its count can be short.", "Energies are from the valence-band top, and states are counted down to −12 eV. A shell may have gaps between its marks, so its centre is a mean and needn't be a level. Weight in a distant band can pull a mark far out, and the centre too.", "The shares of the highest filled and the lowest empty state are means over any states that are degenerate with them. Those within 0.3 eV can differ, since a flatter band nearby can outweigh that state.", "The remaining notes are on the crystal's structure and ground state.", "r²SCAN puts Cu's and Ag's filled d levels too high, so such a compound's gap is typically 0.8 to 1.5 eV too narrow, and can close."], "caution": "Some of these results are doubtful; see the notes after them.", "structure": {"cell": {"a": 10.014, "b": 2.996, "c": 5.104, "beta": 117.82}, "sites": [["Ag", "4i", 0.1785, 0, 0.7318], ["Pd", "2a", 0, 0, 0], ["O", "4i", 0.4003, 0, 0.7068]], "relaxed_in": "r²SCAN", "starting_structure": "a calculated one from the Alexandria database"}, "values": {"filled_shells": {"Ag 4d": {"electrons_per_atom": 9.8, "centre_eV": -3.28, "lower_mark_eV": -4.9, "upper_mark_eV": -1.8}, "Pd 4d": {"electrons_per_atom": 8.5, "centre_eV": -2.99, "lower_mark_eV": -6.0, "upper_mark_eV": -0.7}, "O 2p": {"electrons_per_atom": 5.0, "centre_eV": -3.73, "lower_mark_eV": -6.1, "upper_mark_eV": -0.7}}, "shares_within_0.3_eV_of_the_valence_band_top_percent": {"O 2p": 47, "Pd 4d": 32, "Ag 4d": 15, "the rest": 6}, "shares_within_0.3_eV_of_the_conduction_band_bottom_percent": {"Pd 4d": 25, "O 2p": 24, "Ag 4d": 9, "the rest": 41}, "shares_of_the_highest_filled_state_percent": {"O 2p": 49, "Pd 4d": 29, "Ag 4d": 17, "the rest": 4}, "shares_of_the_lowest_empty_state_percent": {"Pd 4d": 46, "O 2p": 15, "Ag 4d": 1, "the rest": 39}}, "ground_state": {"method": "r²SCAN", "program": "our DFT code", "energy_above_hull_meV_per_atom": 49, "magnetic_order": "none"}, "notes_on_the_results": {"notes": ["The rest of the states lies in shells that aren't named, such as most elements' outer s, or in no orbital, as between the atoms. At the conduction-band bottom it is so large that the named shells are a poor description. Most metals' empty p shells aren't projected on, so their neighbours' counts and shares take in part of that weight.", "The remaining notes are on the crystal's structure and ground state.", "Another structure of this formula, a measured one (COD 1509691) in space group Immm, lies 16 meV per atom below the crystal."]}, "run_times": {"this_property": ["Our DFT code, r²SCAN single point with density of states (5 atoms, 700 k-points, 4,800-point k-mesh for the density of states): 17 s on 16 vCPUs (AMD EPYC)."]}}